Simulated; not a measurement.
{"property": "adsorption energy", "adsorbate": "SiMe3(NMe2)", "adsorbate_name": "(dimethylamino)trimethylsilane", "adsorbate_formula": "C5H15NSi", "surface": "bare RuAl(110)", "series": ["Adsorption of trimethylsilyl compounds, Me3SiX, on bare RuAl(110), changing the group X", "Adsorption of SiMe3(NMe2) on bare silicides and aluminides, changing the compound"], "definition": "The energy of the slab with one adsorbate, less those of the relaxed clean slab and the free adsorbate, so that a negative one means binding. It has no zero-point, thermal or spin–orbit term.", "method": "Plane-wave PAW DFT, with a dipole correction and Gaussian smearing of 0.2 eV, extrapolated to none. r²SCAN+rVV10 relaxed the slabs at a cutoff of 570 eV with a shifted 2×2 mesh, and their energies are single points with a Γ-centred 3×3 mesh. rev-vdW-DF2 and vdW-DF2 each relaxed the lowest structure and its references again, with no search of its own (so a looser form may be lower in it) and with the slab scaled to its own lattice, at 510 eV (570 for vdW-DF2). The free adsorbate is in a box, at Γ with 0.01 eV of smearing, relaxed from a conformer that the learned potential OrbMol chose. The DFT code's cutoffs are the middle of a smooth edge, and its single points have its search for lower electronic states. The slab's runs have no spin, though r²SCAN+rVV10 would lower the clean one's free energy at this smearing by 0.04 eV by making it magnetic, which is probably an artefact.", "slab": "The slab was cut from the bulk crystal, with 4 atomic layers. The lowest 2 are held at the bulk's places. Its cell has 32 Ru and 32 Al, and one adsorbate on one side, which is 1.00 per nm².", "search": "The learned potential PET-MAD with D3 and another learned potential proposed poses from 240 starts and 48 further moves. DFT took a few steps in 10 trials, and went on to relax 4. The search was for the whole molecule, and didn't look for its reactions, whose products may lie much lower. Starts were put in contact, so a barrier may lie between the gas and a structure here.", "known_errors": "Against 16 measured energies of NH₃ and small organic molecules on Cu, Ag, Au and Pt, r²SCAN+rVV10 failed our check. It missed them by 0.22 eV on average (31% of their mean), always binding too strongly, and changes between like cases by 0.22 eV (42%). The other methods' errors in the energies were 11% in rev-vdW-DF2, 34% in vdW-DF2 and 55% in RPBE (4 cases). None of those adsorbates had Si. Against the RPA on its own structures, on Cu, Ru, Mo and TiN, r²SCAN+rVV10 bound molecules more strongly by 0.42 eV on average (44%, in 38 cases), and atoms and radicals by 0.45 eV (12%, in 17). rev-vdW-DF2 did so by 21% and 13%. In 70 random cases, two searches that were at least as thorough as this one differed by over 0.05 eV in five (by up to 1.2 eV, or about 50%), and in a sixth only one of them found a minimum with the molecule whole. So a lower structure is missed in a few per cent or more. In 25 cases, 1.3 to 2 times the area moved the energy by 0.02 eV on average (1%), and 0.19 at most. On ten metallic faces two more held layers moved CO's and O's energies by 0.06 eV on average (2%), and by 0.13 at most.", "adsorption_energy_eV": {"r²SCAN+rVV10": -1.28, "rev-vdW-DF2": -1.09, "vdW-DF2": -0.68}, "agreement": "The 3 functionals agree on the sign. They span 0.60 eV, or 47% of r²SCAN+rVV10's value.", "log10_of_the_desorption_rate_per_s": {"about": "Only an estimate, which takes the binding energy for the barrier. Its prefactor of 1e16 per second is assumed, and could be off by two or three powers of ten. Each 0.1 eV of error in the energy is about another, and r²SCAN+rVV10 mostly binds too strongly, so the true rate is probably higher, and may lie outside the range. A reaction may come first.", "150 °C": {"r²SCAN+rVV10": 1, "range_over_the_functionals": [1, 8]}, "300 °C": {"r²SCAN+rVV10": 5, "range_over_the_functionals": [5, 10]}}, "in_r²SCAN+rVV10": {"geometry": {"about": "A bond here is a distance within 0.4 Å of the sum of two covalent radii, or 0.3 Å with H.", "binding": "Its N is bonded to 1 Ru of the surface; 1 of its H is bonded to 1 Ru of the surface.", "bonds_to_the_surface": {"adsorbate N (which had bonds to 2 C and 1 Si) to surface Ru": {"ang": [2.4], "bond_index_ICOBI": [0.26]}, "adsorbate H (which had bonds to 1 C) to surface Ru": {"ang": [2.07], "bond_index_ICOBI": [0.05]}}, "height_of_its_lowest_N_over_the_outermost_Al_and_Ru_ang": 2.59, "its_most_changed_bonds_free_and_adsorbed_ang": {"Si–N": [[1.735, 1.816]], "C–N": [[1.449, 1.485], [1.449, 1.482]], "C–H": [[1.092, 1.117], [1.096, 1.102], [1.102, 1.097], [1.096, 1.093]]}, "angles_free_and_adsorbed_deg": {"at its bonded N": [[111.6, 120.0, 120.1], [106.3, 107.8, 109.2]]}, "largest_move_in_the_slab_but_for_H_ang": {"Ru": 0.21}, "shortest_distance_to_its_periodic_images_ang": 4.6}, "parts_of_the_energy_eV": {"straining_the_slab": 0.17, "straining_the_adsorbate": 0.31, "between_its_periodic_images_without_the_slab": -0.01, "joining_the_two_in_those_shapes": -1.75}, "rVV10's_term_within_the_whole_eV": -0.64, "bader_charges_e": {"net_on_the_adsorbate's_atoms": 0.0, "at_its_closest_bonds_before_and_after": {"adsorbate N (which had bonds to 2 C and 1 Si)": [-1.51, -1.4], "adsorbate H (which had bonds to 1 C)": [0.0, -0.02], "surface Ru": [-1.84, -1.52]}}, "dipole_of_the_free_adsorbate_debye": 0.21, "work_function_clean_and_covered_eV": [4.82, 3.54], "d_band_centre_of_the_clean_site_from_the_fermi_level_eV": {"Ru": -0.92}, "other_relaxed_structures": [{"binding": "3 of its H are each bonded to 1 Ru of the surface.", "closest_bonds": ["adsorbate H (which had bonds to 1 C) to surface Ru, 2.02 Å", "adsorbate H (which had bonds to 1 C) to surface Ru, 2.05 Å"], "energy_from_the_same_zero_eV": -1.23}], "structure": {"about": "In Å, from the slab's nearest atom, with z along the outward normal.", "cell_ang": [[11.907, 0.0, 0.0], [-5.954, 8.42, 0.0], [0.0, 0.0, 27.0]], "adsorbate": ["Si -1.91 0.67 3.45", "C -0.25 0.07 2.87", "H 0.10 0.63 1.97", "H 0.52 0.27 3.62", "H -0.23 -1.01 2.68", "C -2.13 2.52 3.38", "H -1.16 3.00 3.55", "H -2.81 2.85 4.17", "H -2.50 2.89 2.43", "C -2.03 0.19 5.27", "H -3.03 0.32 5.68", "H -1.36 0.84 5.83", "H -1.71 -0.84 5.46", "C -3.29 -1.58 2.99", "N -3.25 -0.16 2.55", "C -4.55 0.43 2.93", "H -2.35 -2.09 2.75", "H -4.10 -2.11 2.48", "H -3.47 -1.64 4.07", "H -4.56 1.50 2.72", "H -4.75 0.28 4.00", "H -5.36 -0.05 2.36"], "nearest_atoms_of_the_slab": ["Ru 0.00 0.00 0.00", "Ru -3.02 0.00 0.16", "Ru -5.96 0.00 -0.06", "Al -4.48 -2.11 -0.11", "Al -1.51 2.09 -0.10", "Ru -2.97 4.22 -0.06", "Al 1.48 2.11 -0.07", "Al -4.47 2.13 -0.09", "Al -1.51 -2.09 -0.09", "Al 1.49 -2.11 -0.05", "Ru -2.99 -4.22 -0.06", "Ru 2.98 0.01 -0.04", "Ru -0.02 4.21 -0.06", "Al -7.45 -2.09 -0.05", "Al -7.45 2.11 -0.04"]}}, "as_the_other_functionals_relaxed_it": {"rev-vdW-DF2": {"lattice_longer_by_percent": 0.5, "binding": "Its N is bonded to 1 Ru of the surface.", "bond_from_its_N_to_Ru_ang": 2.42}, "vdW-DF2": {"lattice_longer_by_percent": 2.7, "binding": "Its H is near enough to the surface's Ru for a long or partial bond.", "distance_from_its_H_to_Ru_ang": 2.42}}, "orbital_levels_from_the_vacuum_eV": {"about": "An empty level within 1.2 eV of the vacuum is left out.", "r²SCAN+rVV10": {"free_adsorbate": {"highest_filled": -4.97}}}, "runs_below": "They are those on the slab with its adsorbate, and any that ran out of memory. The references' had like inputs, and are left out with their warnings. The first steps were stopped after six on purpose, which the DFT code can call a failure.", "run_times": ["relaxations with a learned potential, and not DFT (86 atoms): 35 s on one shared H100.", "search for poses with the learned potential PET-MAD-S 1.6.0 and D3 (86 atoms): 1,026 s on 16 vCPUs (AMD EPYC).", "r²SCAN+rVV10 first steps from several poses in the DFT code, 3 runs (86 atoms): 495 to 1,067 s each on 8 vCPUs (AMD EPYC, Intel Xeon).", "r²SCAN+rVV10 relaxation, 3 runs (86 atoms): 299 to 757 s each on 8 vCPUs (Intel Xeon).", "r²SCAN+rVV10 single point, 2 runs (86 atoms): 408 to 1,408 s each on 8 vCPUs (Intel Xeon).", "rev-vdW-DF2 relaxation (86 atoms): 162 s on 8 vCPUs (AMD EPYC).", "rev-vdW-DF2 single point (86 atoms): 114 s on 8 vCPUs (Intel Xeon).", "vdW-DF2 relaxation (86 atoms): 479 s on 8 vCPUs (AMD EPYC).", "vdW-DF2 single point (86 atoms): 71 s on 8 vCPUs (AMD EPYC)."]}